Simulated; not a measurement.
{"defect": "C in place of N", "place": "in the electrode's outer plane at interface 1", "stack": "monoclinic HfO₂(010) between TiN(001) electrodes", "series": ["The electrode's outermost N site at interface 1, in a stack of monoclinic HfO₂(010) between TiN(001) electrodes, by what takes it", "C in place of N, in a stack of monoclinic HfO₂(010) between TiN(001) electrodes, by its depth"], "model": "The clean cell has 288 atoms and an area of 107 Å², with sides of 10.6 and 10.7 Å. It repeats the electrode and the oxide with no vacuum, so it's a shorted capacitor with two interfaces, whose outer planes of metal are 21.5 Å apart. The electrode is 5 atomic planes of rock-salt TiN(001). It's strained by +2.5% and −3.0% in the plane, to fit the oxide, which has r²SCAN's lattice. The oxide has its exact formula, with no further oxygen for the electrode. From interface 1 to 2, its planes of 8 cations have 12, 12, 16, 16, 16, 16, 13 and 11 O atoms before, between and after them. The electrode has drawn O outwards, so that the oxide's outer layers are rebuilt and have O vacancies of their own. The learned potential PET-MAD annealed its faces from 2200 K, with springs that kept the electrode whole and the layers from mixing. r²SCAN took the lowest of 3 such stacks, tried 14 local disturbances on it (none of the last round lowered it by over 0.06 eV), and relaxed its atoms and period. It is one model, and a real interface has many structures. ", "method": "Plane-wave PAW DFT, with waves that fade out about a cutoff of 510 eV and end at 561, a shifted 2×2×1 k-mesh and 0.2 eV of Gaussian smearing, extrapolated to none. The meta-GGA r²SCAN relaxed all the atoms. The screened hybrid HSE06, the meta-GGA LAK and the GGA PBEsol are single points on its structures. Each functional's last run had a search for lower electronic states, and a free spin unless a note says otherwise. A hybrid gives the oxide the widest gap of these, and is the least suited to the metal. The learned potential PET-MAD relaxed 11 starts at this site. r²SCAN relaxed 1 of the resulting forms. Before r²SCAN's lowest form was chosen, another learned potential relaxed 64 distortions of the best so far, which gave no new form to try. The lattice is the clean stack's. Every formation energy includes r²SCAN's step to a 4×4×1 mesh, which is −0.03 eV. The oxide's band edges are its bulk's in the same functional, lined up by the potential at its inner atoms. The cell is neutral, so any charge on the defect comes from the electrodes, whose Fermi level sets it. Every value is for this cell's 9.4 × 10¹³ defects per cm², with no correction to a lone defect. Inside the oxide that density favours smaller charges, lowers a positive defect's levels and raises a negative one's. No value has vibrations or temperature.", "known_errors": "Against 10 measured barriers for electrons, in stacks with stoichiometric interfaces, HSE06 was 1.34 eV off on average (42% of their size), mostly too low. That failed our check, as it did no better between like cases than predicting no change. Against 8 measured barriers for electrons, in stacks with oxidised interfaces, HSE06 was 0.80 eV off on average (25% of their size), mostly too low. That failed our check, as it did no better between like cases than predicting no change. A defect's shift of the barrier had the measured sign in 9 of 9 cases in HSE06, as a median over sites, though 7 of those medians were under 0.1 eV. No formation energy or size of a shift was checked. Where this model's barriers differ from a real gate's, a defect inside the oxide can take another charge there, and its energy differs by about its charge times that. In r²SCAN, doubling the cell's area (at one k-point) lowered the formation energies of charged defects inside the oxide by 0.07 to 0.21 eV in HfO₂ (four cases, averaging 3.5% of their mean size) and by 0.4 to 0.5 eV in SiO₂ (three, 23%). It moved two in amorphous Al₂O₃ by −0.1 and +0.7 eV, the second of which had rebuilt the small cell's glass, and two at an interface by up to 0.06 eV. A harder search, from other random starts, agreed within 0.02 eV in 22 of 23 sampled cases, and lowered one O vacancy in a glass by 1.4 eV (23%). Both used only PET-MAD. Further starts from another learned potential lowered 5 of 50 cases by over 0.1 eV, by a median of 0.4 eV (19%) and up to 4.8, and the method says whether this case had those. No search annealed, so a lower form can still be missed, above all in a glass.", "notes": ["The clean oxide has filled states of its own in its gap, 0.6 eV under the Fermi level in r²SCAN."], "conventions": "A formation energy exchanges atoms with graphite and N₂ molecules. A solid element has its r²SCAN structure and no spin. Edges and peaks count from the Fermi level, and the near atoms' places from the defect, with z rising through the oxide from interface 1 to 2. The barrier runs from the Fermi level to the oxide's conduction edge. The bands' shift fades towards a far electrode because the two are shorted. The barrier's shift follows that of the bands back to the nearer interface, and a positive one raises the electrode's effective work function.", "the_site_in_the_clean_stack_in_r²SCAN": [{"atom": "N109", "bonds_angstrom": ["Ti 2.04", "Ti 2.07", "Ti 2.09", "Ti 2.12", "Ti 2.13"], "bader_charge": -1.71}], "formation_energy_eV": {"HSE06": 1.89, "LAK": 2.09, "r²SCAN": 2.11, "PBEsol": 2.22}, "shift_of_that_barrier_eV": {"HSE06": 0.01, "LAK": 0.01, "r²SCAN": 0.01, "PBEsol": 0.0}, "agreement_of_the_functionals": {"formation_energy": "the same sign in all, with a spread of 0.33 eV, or 16% of its mean size", "shift_of_the_barrier": "within 0.02 eV of zero in all, with a spread of 0.01 eV"}, "relaxed_structure": {"r²SCAN": {"bonds_angstrom": {"C289": {"Ti103": 2.04, "Ti113": 2.07, "Ti120": 2.07, "Ti114": 2.11, "Ti94": 2.16}}, "largest_move_of_a_host_atom_angstrom": {"within 5 Å": 0.05, "beyond": 0.04}, "near_atoms_angstrom": {"C289": [0.0, 0.0, 0.0], "Ti103": [-0.32, -2.01, -0.12], "Ti113": [0.24, 2.05, 0.14], "Ti120": [2.05, -0.3, -0.07], "Ti114": [-2.07, 0.41, -0.09], "Ti94": [-0.01, 0.03, -2.16], "N108": [2.35, 1.68, -0.04], "N97": [-2.37, -1.73, 0.04], "O128": [-2.18, 0.25, 1.97], "N90": [2.06, -0.42, -2.13], "N81": [0.3, 2.1, -2.12], "N73": [-0.31, -2.1, -2.14], "N82": [-2.06, 0.41, -2.17], "N99": [1.73, -2.51, 0.06], "N102": [-1.78, 2.49, -0.03], "O123": [-0.1, 2.26, 2.14], "O143": [-0.36, -2.21, 2.24]}}}, "electrons": {"HSE06": {"oxide_edges_nearest_the_defect_in_the_clean_stack_eV": {"valence": -4.67}, "bader_charges": {"C289": -1.84, "Ti103": 1.83, "Ti113": 1.99, "Ti120": 1.91, "Ti114": 1.92, "Ti94": 1.84}, "their_changes_from_the_clean_stack": {"Ti103": -0.03, "Ti113": -0.03, "Ti120": -0.03, "Ti114": -0.02, "Ti94": -0.01}, "spin_on_the_near_atoms_muB": 0.0, "shift_of_the_oxide's_bands_eV_by_distance_from_that_interface": {"5 Å": 0.01, "8 Å": 0.01, "11 Å": 0.01, "14 Å": 0.01, "17 Å": 0.01}}, "LAK": {"oxide_edges_nearest_the_defect_in_the_clean_stack_eV": {"valence": -3.98}, "bader_charges": {"C289": -1.91, "Ti103": 1.86, "Ti113": 2.01, "Ti120": 1.94, "Ti114": 1.95, "Ti94": 1.88}, "their_changes_from_the_clean_stack": {"Ti103": -0.02, "Ti113": -0.02, "Ti120": -0.02, "Ti114": -0.02, "Ti94": -0.01}, "spin_on_the_near_atoms_muB": 0.0, "shift_of_the_oxide's_bands_eV_by_distance_from_that_interface": {"5 Å": 0.01, "8 Å": 0.01, "11 Å": 0.01, "14 Å": 0.01, "17 Å": 0.01}}, "r²SCAN": {"oxide_edges_nearest_the_defect_in_the_clean_stack_eV": {"valence": -3.81}, "bader_charges": {"C289": -1.79, "Ti103": 1.79, "Ti113": 1.94, "Ti120": 1.86, "Ti114": 1.87, "Ti94": 1.8}, "their_changes_from_the_clean_stack": {"Ti103": -0.03, "Ti113": -0.03, "Ti120": -0.03, "Ti114": -0.02, "Ti94": -0.01}, "spin_on_the_near_atoms_muB": 0.0, "shift_of_the_oxide's_bands_eV_by_distance_from_that_interface": {"5 Å": 0.01, "8 Å": 0.01, "11 Å": 0.01, "14 Å": 0.01, "17 Å": 0.01}}, "PBEsol": {"oxide_edges_nearest_the_defect_in_the_clean_stack_eV": {"valence": -3.33}, "bader_charges": {"C289": -1.66, "Ti103": 1.69, "Ti113": 1.84, "Ti120": 1.76, "Ti114": 1.77, "Ti94": 1.7}, "their_changes_from_the_clean_stack": {"Ti103": -0.03, "Ti113": -0.03, "Ti120": -0.03, "Ti114": -0.03, "Ti94": -0.01}, "spin_on_the_near_atoms_muB": 0.0, "shift_of_the_oxide's_bands_eV_by_distance_from_that_interface": {"5 Å": 0.01, "8 Å": 0.0, "11 Å": 0.01, "14 Å": 0.01, "17 Å": 0.01}}}, "run_times": ["search of the defect's forms with the learned potential PET-MAD (288 atoms): 201 s on 16 vCPUs (AMD EPYC).", "relaxation with r²SCAN, 2 runs (288 atoms): 193 to 381 s each on 16 vCPUs (AMD EPYC, AMD EPYC 9R45).", "single point with r²SCAN, 4 runs (288 atoms): 371 to 2,651 s each on 32 vCPUs (AMD EPYC, AMD EPYC 9755).", "relaxations with a learned potential, and not DFT (288 atoms): 10 s on one shared H100.", "single point with HSE06 (288 atoms): 215 s on one H200.", "run in the DFT code that needed a larger machine (288 atoms): 4,340 s on 60 vCPUs (AMD EPYC).", "single point with HSE06 (288 atoms): 301 s on one H100.", "single point with LAK, 2 runs (288 atoms): 1,003 to 2,747 s each on 32 vCPUs (AMD EPYC 9755, Intel Xeon).", "single point with PBEsol, 2 runs (288 atoms): 452 to 2,155 s each on 32 vCPUs (AMD EPYC, AMD EPYC 9755)."]}